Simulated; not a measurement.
{"formula": "Mn2CrGeS6", "space_group": "R3", "property": "phonon spectrum", "method": {"name": "harmonic phonons by finite displacements in r²SCAN", "program": "The DFT code for the forces and phonopy 4.13 for the dynamical matrices, with our own scripts for the force constants, their interpolation and the sums", "known_error": "In our tests on crystals that r²SCAN makes magnetic metals, the highest optical frequency at Γ, without any longitudinal shift, was typically 4% from the measured one and at worst 19% (12 crystals), but it gave a stable ferromagnet (hcp Co) a large imaginary mode in two programs. Those tests had phonopy's usual interpolation, and not this one, which hasn't been tested against measurement. It's least sure for the softest sound waves, which it can make too stiff or too soft, and so for the displacements, above all in layers, chains or molecules."}, "notes": ["The force constants are from frozen waves at 4 distinct wavevectors, on a superlattice that is at least 12 Å across.", "The electrons are smeared by 0.15 eV, which weakens any anomaly that comes from the Fermi surface.", "The sums over the modes are given whether or not the crystal survives to each temperature, and leave out anharmonicity, thermal expansion, the electrons' part and the spins' part.", "The k-points can move a metal's low modes far: in our tests a denser mesh raised one by half in one metal, and made a large imaginary one real in another.", "An instability that the Fermi surface causes between the calculated wavevectors could be missed, as could a weak one to a uniform strain.", "The Debye temperature is that of a Debye spectrum with the same mean frequency, and can lie far from the usual one, which rests on the sound waves.", "Wavevectors q are in the reciprocal axes of the conventional cell.", "The remaining notes are on the crystal's structure and ground state.", "Without a U, r²SCAN can turn an insulating sulfide or selenide with moments into a metal, as r²SCAN did GaV₄S₈ in our tests, though most such metals had no gap in HSE06 either.", "r²SCAN can give a metal moments that are too large, or that the real one lacks, and can choose the wrong order."], "values": {"has_imaginary_modes": false, "highest_frequency_cm-1": 325, "optical_frequencies_at_gamma_cm-1": [94, 126, 126, 156, 156, 159, 175, 175, 179, 195, 212, 212, 222, 230, 230, 244, 244, 244, 272, 280, 280, 283, 296, 296, 306, 324, 324], "frequencies_at_zone_boundary_cm-1": {"q = (1/2, 0, 1/2)": [78, 84, 95, 102, 111, 138, 153, 159, 167, 172, 180, 182, 195, 206, 217, 222, 224, 236, 250, 260, 262, 272, 281, 282, 287, 295, 302, 303, 313, 320], "q = (0, 0, 3/2)": [78, 78, 98, 98, 105, 138, 150, 169, 169, 170, 187, 187, 199, 203, 203, 211, 227, 227, 247, 256, 256, 282, 282, 283, 290, 296, 301, 301, 317, 317], "q = (0, 1/2, 1)": [80, 87, 106, 108, 115, 127, 132, 136, 151, 170, 179, 188, 197, 200, 212, 219, 220, 228, 239, 247, 256, 258, 274, 282, 290, 300, 302, 307, 318, 321]}, "dispersion_cm-1": {"(ζ, 0, 0)": {"ζ = 0": [0, 0, 0, 94, 126, 126, 156, 156, 159, 175, 175, 179, 195, 212, 212, 222, 230, 230, 244, 244, 244, 272, 280, 280, 283, 296, 296, 306, 324, 324], "ζ = 3/4*": [73, 77, 98, 107, 121, 125, 140, 156, 164, 175, 181, 191, 196, 204, 209, 216, 225, 234, 245, 253, 257, 270, 280, 284, 287, 293, 302, 305, 314, 321], "ζ = 3/2": [80, 87, 106, 108, 115, 127, 132, 136, 151, 170, 179, 188, 197, 200, 212, 219, 220, 228, 239, 247, 256, 258, 274, 282, 290, 300, 302, 307, 318, 321]}, "(ζ, ζ, 0)": {"ζ = 0": [0, 0, 0, 94, 126, 126, 156, 156, 159, 175, 175, 179, 195, 212, 212, 222, 230, 230, 244, 244, 244, 272, 280, 280, 283, 296, 296, 306, 324, 324], "ζ = 1/3*": [84, 89, 94, 108, 113, 129, 138, 143, 170, 176, 179, 191, 198, 205, 213, 219, 225, 232, 241, 249, 262, 268, 270, 282, 286, 298, 305, 307, 314, 320], "ζ = 1/2": [80, 87, 106, 108, 115, 127, 132, 136, 151, 170, 179, 188, 197, 200, 212, 219, 220, 228, 239, 247, 256, 258, 274, 282, 290, 300, 302, 307, 318, 321]}, "(0, 0, ζ)": {"ζ = 0": [0, 0, 0, 94, 126, 126, 156, 156, 159, 175, 175, 179, 195, 212, 212, 222, 230, 230, 244, 244, 244, 272, 280, 280, 283, 296, 296, 306, 324, 324], "ζ = 3/4*": [44, 49, 82, 101, 109, 129, 152, 153, 163, 183, 184, 188, 199, 205, 212, 216, 225, 232, 245, 250, 251, 273, 273, 285, 285, 294, 301, 304, 318, 324], "ζ = 3/2": [78, 78, 98, 98, 105, 138, 150, 169, 169, 170, 187, 187, 199, 203, 203, 211, 227, 227, 247, 256, 256, 282, 282, 283, 290, 296, 301, 301, 317, 317]}}, "density_of_states": {"bin_width_cm-1": 20, "percent_of_modes": [0, 0, 1, 3, 6, 7, 5, 6, 7, 8, 10, 8, 9, 8, 11, 10, 2]}, "mean_frequency_cm-1": 210, "mean_frequency_by_element_cm-1": {"Mn": 186, "Cr": 215, "Ge": 130, "S": 230}, "debye_temperature_of_the_mean_frequency_K": 402, "widest_gap_cm-1": 0, "zero_point_energy_meV_per_atom": 39.0, "vibrational_free_energy_meV_per_atom": {"50 K": 39, "100 K": 36, "200 K": 22, "298 K": -2, "600 K": -117, "1000 K": -330}, "vibrational_entropy_J_per_K_mol_atoms": {"50 K": 1.8, "100 K": 7.4, "200 K": 19.2, "298 K": 27.8, "600 K": 44.4, "1000 K": 57.0}, "isochoric_heat_capacity_J_per_K_mol_atoms": {"50 K": 4.3, "100 K": 12.7, "200 K": 20.4, "298 K": 22.7, "600 K": 24.4, "1000 K": 24.7}, "isochoric_specific_heat_at_298_K_J_per_g_K": 0.532, "mean_on_site_force_constant_N_per_m": {"Mn": 126, "Cr": 160, "Ge": 85, "S": 108}, "rms_displacement_along_one_axis_at_298_K_Å": {"Mn": 0.085, "Cr": 0.08, "Ge": 0.099, "S": 0.088}, "rms_displacement_along_one_axis_at_0_K_Å": {"Mn": 0.044, "Cr": 0.043, "Ge": 0.046, "S": 0.051}, "rms_displacement_by_axis_at_298_K_Å": {"Mn": {"c": 0.087, "perpendicular to c": 0.084}, "Cr": {"c": 0.081, "perpendicular to c": 0.079}, "Ge": {"c": 0.102, "perpendicular to c": 0.097}, "S": {"c": 0.091, "perpendicular to c": 0.087}}}, "structure": {"cell": {"a": 6.144, "c": 16.541}, "sites": [["Mn", "3a", 0, 0, 0], ["Mn", "3a", 0, 0, 0.4958], ["Cr", "3a", 0, 0, 0.6891], ["Ge", "3a", 0, 0, 0.1954], ["S", "9b", -0.0015, 0.6861, 0.0916], ["S", "9b", 0.0147, 0.3083, 0.5933]], "relaxed_in": "r²SCAN", "starting_structure": "a calculated one from the Alexandria database"}, "ground_state": {"method": "r²SCAN", "program": "dft", "energy_above_hull_meV_per_atom": 130, "magnetic_order": "ferromagnetic"}, "notes_on_the_results": {"notes": ["For the interpolation, each force constant is shared among its pair's periodic images, with weights that fall as the seventh power of their distance, and the shares are then adjusted to meet Born and Huang's conditions of rotational invariance and zero stress. That leaves the modes at the superlattice's own wavevectors as they were calculated.", "The zone's boundary is listed only where a wave doubles the cell. The softest mode there has 54% of its kinetic energy on Ge, 24% on S and 21% on Mn, and moves the atoms mostly along c. Ge moves furthest.", "The spectrum has no gap wider than 6 cm⁻¹.", "The forces are those of its calculated ferromagnetic order at 0 K.", "The dispersion's lines are in the reciprocal axes of the conventional cell, and run from Γ up to the wave that doubles the primitive cell. A point with * is interpolated, which is least sure for the lowest branches, and can make a real mode imaginary, or an imaginary one real."]}, "run_times": {"this_property": ["r²SCAN single point, 93 runs (spin-polarised): from 28 s (10 atoms, 8×8×8 k-mesh) to 4.5 min (20 atoms, 256 k-points) on 16 vCPUs, summing to 3.2 h.", "phonopy, phonon spectrum and thermal properties from given force constants (10 atoms): 2 s on 4 vCPUs (Intel Xeon).", "phonopy, phonon spectrum and thermal properties from given force constants (10 atoms): 3 s on 1 vCPU (Intel Xeon).", "phonopy, phonon density of states from given force constants (10 atoms): 1 s on 1 vCPU (Intel Xeon).", "phonopy, phonon dispersion from given force constants (10 atoms): 1 s on 1 vCPU (Intel Xeon).", "Together these used 51 vCPU-hours."]}}